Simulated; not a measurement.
{"title": "Ligand exchange on a hydrogen-ended face, on Si(100)-(2×1), with one H on each dimer atom: PCl₃ binds at Si–H and loses Cl as HCl", "sort": "ligand exchange on a hydrogen-ended face", "process": "Steps of this sort occur in a precursor's half-cycle of atomic layer deposition. These molecules and this surface are one of many combinations that were calculated for comparison, and need not be a working process.", "equation": "Si–H* + PCl₃ → Si–PCl₂* + HCl", "notation": "A star marks what is bound to the surface.", "surface": "Si(100)-(2×1), with one H on each dimer atom", "molecules": ["PCl₃, phosphorus trichloride", "HCl, hydrogen chloride"], "series": [{"series": "on several surfaces: PCl₃ binds at X–H and loses Cl as HCl", "what_changes": "the surface", "here": "Si(100)-(2×1), with one H on each dimer atom"}, {"series": "on Si(100)-(2×1), with one H on each dimer atom: MCl₃ binds at Si–H and loses Cl as HCl", "what_changes": "the central atom M", "here": "P"}, {"series": "on Si(100)-(2×1), with one H on each dimer atom: PL₃ binds at Si–H and loses L as HL", "what_changes": "the ligand L", "here": "Cl"}, {"series": "on Si(100)-(2×1), with one H on each dimer atom: a precursor of P binds at Si–H and loses Cl as HCl", "what_changes": "the rest of the precursor", "here": "PCl₃"}], "method": {"slab": "The slab was cut from the bulk crystal, with 7 atomic layers and an H-capped back. The lowest 2 layers and their H are held. The cell has r²SCAN+rVV10's own lattice constants. This is the flat monohydride, whereas a wafer that was last cleaned in HF is rougher and richer in H. For this record DFT relaxed all but the 32 held atoms of the slab's 80 (Si₅₆H₂₄), in a periodic cell of 10.87 by 10.87 Å at 90° (1.18 nm²) that is 27.5 Å high. Any DFT that went into making the slab beforehand, as for its lattice constants, was done in our DFT code, another plane-wave PAW code.", "dft": "Plane-wave PAW DFT in VASP 6.6.1, with a cutoff of 500 eV, a 2×2 mesh of k-points shifted from Γ by 0.5 and 0.5 of a step, Gaussian smearing of 0.01 eV and a dipole correction. Each gas is one molecule in a box, at the same cutoff. The PAW datasets are VASP's Cl_h, H_GW, P_h and Si, whose projectors are applied in real space on slabs. Structures were converged on r²SCAN+rVV10's own forces, to 0.03 eV/Å unless a doubt says otherwise, by our optimiser, in which a learned potential only chooses the next point. Each energy is then a single point from a fresh start, with its total moment held at a whole number. Where a closed shell on a slab had orbitals that polarise easily, or a narrow gap, a start with opposed moments was tried too, and a triplet if that won, if the gap was narrow or, in r²SCAN+rVV10, if one atom had filled and empty levels close together. A molecule with a small gap was tried at other total moments. Other methods began from r²SCAN+rVV10's moments, and on a slab kept an open shell's total. The lowest state is given, and that search can miss a lower one. The values in HSE06-D3(BJ), rev-vdW-DF2 and RPBE are such single points on r²SCAN+rVV10's structures, and not those methods' own minima or saddles. RPBE has no dispersion term, so can put a state that dispersion binds, as it does a large adsorbed molecule, far too high. Short launches in RPBE start each run, seed its spins, and print the charges of r²SCAN+rVV10's orbitals, which they then hold still. Their energies and forces, of which VASP can warn, aren't used.", "search": "Paths were searched with the potential PET-MAD (PET-MAD-S 1.6, learned from r²SCAN without spin), with D3(BJ) added. From 2 choices of reacting atoms it relaxed 224 poses with the bonds half made, tried to climb from 38 of them to saddles, and drove the bonds from 20 other starts, and found 18 paths, repeats included. A second learned potential made 155 further searches for saddles and relaxed 200 poses of the adsorbed gas. 4 of the lowest paths were then tried in DFT. The record gives one that runs downhill from the gas if there is one, and otherwise the lowest, preferring those without side reactions. Each saddle has a negative curvature in DFT, and was followed down on both sides. A lower path, or another reaction altogether, may exist. Any barrier between the gas and the path's start wasn't searched for in DFT.", "clusters": "A value “on a cluster” is the slab's in HSE06-D3(BJ), plus the named method's less HSE06-D3(BJ)'s on H10Cl3PSi4, which is cut from each structure around the reacting atoms, with H on its 8 cut bonds. A gas is its own cluster. Those runs are PySCF's, all-electron and scalar-relativistic (X2C), with density fitting and no counterpoise correction. The functionals are in x2c-TZVPPall with added diffuse functions, and the VV10 and rVV10 terms are evaluated on densities that were converged without them. CCSD(T) is on restricted Hartree–Fock orbitals in x2c-TZVPPall, with a frozen core, and without the empty natural orbitals that MP2 and HSE06 hardly fill. MP2 adds those orbitals and the step to x2c-QZVPPall with diffuse functions, without extrapolating. Whatever the cluster leaves out, such as most of a molecule's binding by dispersion, stays the hybrid's. As a test of the cut, the change from r²SCAN+rVV10 to HSE06-D3(BJ) in the barrier differs by 0.03 eV between cluster and slab, or 2% of that value. In six other cases, ωB97M-V's values on a cluster lay a mean 0.07 eV (6%) from its values on the whole slab in our DFT code, mostly binding more, and 0.19 eV (25%) for one adsorption.", "zero_point_terms": "They are harmonic, from the vibrations of 10 atoms at and around the reacting bonds, with all the others held. Each is for r²SCAN+rVV10's own states, and needn't suit a method whose value is between others. DFT's are from central differences of 0.03 Å, which soften the turning of an X–H, so that a free H₂'s or HF's reads up to about 200i cm⁻¹. "}, "known_errors": ["This sort of step hasn't been checked against measurements. Where 17 of our saddles' energies from the gas were set against experiments, mostly for small molecules on silicon and metals, r²SCAN+rVV10 was off by 0.38 eV on average (70% of their mean size), and too low in 16. On the same structures the error was 0.30 eV (55%) in rev-vdW-DF2, 0.28 eV (51%) in RPBE. These checks, and any counts of repeated searches, are from calculations in our DFT code, another code. On our DFT code's structures for 81 cases, VASP's barriers and energies differed from that code's by a mean 0.016 eV in r²SCAN+rVV10 (1.4% of their mean size), by 0.009 eV or less in HSE06-D3(BJ) and RPBE (under 1%), and by 0.031 eV in rev-vdW-DF2 (3%). In the 38 quickest of 64 cases that were repeated whole, r²SCAN+rVV10's values differed by a median 0.013 eV (1%). But three of those searches ended with another path or site, and had values up to fourfold, or 1.5 eV, apart.", "In 97 random steps of this kind, searched with one potential, a second search with twice the tries found a path more than 0.1 eV lower, or one with no barrier, in 16, where barriers averaged 0.9 eV. Three slower ones hadn't ended, and neither search can find a mechanism that wasn't among its routes.", "In our DFT code, a finer k-mesh moved barriers and reaction energies by under 0.01 eV on average (under 1%), and by 0.17 eV at most.", "Energies are electronic ones, extrapolated to no smearing, with no zero-point, thermal or entropy terms and no spin–orbit coupling. They hold for this slab and coverage, and the slab's size wasn't varied for this case."], "doubts": ["Some of these results are doubtful; see the notes after them."], "reacting_bonds": {"site_and_mechanism": "at a SiH bonded to three Si, with that group's own hydrogen", "bonds_to_form": ["H79–Cl83", "P81–Si55"], "bonds_to_break": ["Si55–H79", "P81–Cl83"]}, "outcome": "One saddle was found on the path.", "values": [{"quantity": "barrier", "definition": "The energy of the saddle less that of the path's start.", "eV": {"r²SCAN+rVV10": 1.87, "CCSD(T) on a cluster": 2.31, "HSE06-D3(BJ)": 1.97, "rev-vdW-DF2": 1.62, "RPBE": 1.96, "ωB97M-V on a cluster": 2.39}, "agreement": "The slab's 3 methods with dispersion span 0.35 eV, or 19% of r²SCAN+rVV10's value.", "zero_point_term_to_add_eV": {"r²SCAN+rVV10": -0.08}}, {"quantity": "saddle's energy from the gas", "definition": "The energy of the saddle less that of the reactants apart. It's negative where the saddle lies below the gas's level.", "eV": {"r²SCAN+rVV10": 1.54, "CCSD(T) on a cluster": 1.92, "HSE06-D3(BJ)": 1.53, "rev-vdW-DF2": 1.3, "RPBE": 2.17, "ωB97M-V on a cluster": 1.98}, "agreement": "The slab's 3 methods with dispersion agree on the sign, and span 0.24 eV, or 16% of r²SCAN+rVV10's value. RPBE, without dispersion, has the same sign as r²SCAN+rVV10.", "zero_point_term_to_add_eV": {"r²SCAN+rVV10": -0.06}}, {"quantity": "reverse barrier", "definition": "The energy of the saddle less that of the path's end.", "eV": {"r²SCAN+rVV10": 1.84, "CCSD(T) on a cluster": 2.39, "HSE06-D3(BJ)": 2.06, "rev-vdW-DF2": 1.62, "RPBE": 1.49, "ωB97M-V on a cluster": 2.42}, "agreement": "The slab's 3 methods with dispersion span 0.44 eV, or 24% of r²SCAN+rVV10's value.", "zero_point_term_to_add_eV": {"r²SCAN+rVV10": -0.06}}, {"quantity": "largest rise", "definition": "Each method's own largest rise from one state to a later one, between the reactants and the products, among the states that it calculated. In r²SCAN+rVV10 it's from the path's start to the saddle.", "eV": {"r²SCAN+rVV10": 1.87, "CCSD(T) on a cluster": 2.31, "HSE06-D3(BJ)": 1.97, "rev-vdW-DF2": 1.62, "RPBE": 2.17, "ωB97M-V on a cluster": 2.39}, "agreement": "The slab's 3 methods with dispersion span 0.35 eV, or 19% of r²SCAN+rVV10's value.", "zero_point_term_to_add_eV": {"r²SCAN+rVV10": -0.08}}, {"quantity": "adsorption energy", "definition": "The energy of the path's start less that of the reactants apart. It's negative where the gas binds, before it reacts. Only places near the reacting sites were searched.", "eV": {"r²SCAN+rVV10": -0.33, "CCSD(T) on a cluster": -0.39, "HSE06-D3(BJ)": -0.44, "rev-vdW-DF2": -0.33, "RPBE": 0.21, "ωB97M-V on a cluster": -0.4}, "agreement": "The slab's 3 methods with dispersion agree on the sign, and span 0.11 eV, or 33% of r²SCAN+rVV10's value. RPBE, without dispersion, has the opposite sign to r²SCAN+rVV10.", "zero_point_term_to_add_eV": {"r²SCAN+rVV10": 0.01}}, {"quantity": "reaction energy", "definition": "The energy of the products apart less that of the reactants apart. It's negative where the step releases energy. The surface after was relaxed from this path's end, and may not be in its lowest form.", "eV": {"r²SCAN+rVV10": -0.14, "CCSD(T) on a cluster": -0.33, "HSE06-D3(BJ)": -0.36, "rev-vdW-DF2": -0.16, "RPBE": 0.3, "ωB97M-V on a cluster": -0.25}, "agreement": "The slab's 3 methods with dispersion agree on the sign, and span 0.22 eV, or 157% of r²SCAN+rVV10's value. RPBE, without dispersion, has the opposite sign to r²SCAN+rVV10.", "zero_point_term_to_add_eV": {"r²SCAN+rVV10": -0.03}}, {"quantity": "reaction energy before anything leaves", "definition": "The energy of the path's end less that of the reactants apart.", "eV": {"r²SCAN+rVV10": -0.3, "CCSD(T) on a cluster": -0.47, "HSE06-D3(BJ)": -0.54, "rev-vdW-DF2": -0.32, "RPBE": 0.68, "ωB97M-V on a cluster": -0.44}, "agreement": "The slab's 3 methods with dispersion agree on the sign, and span 0.24 eV, or 80% of r²SCAN+rVV10's value. RPBE, without dispersion, has the opposite sign to r²SCAN+rVV10.", "zero_point_term_to_add_eV": {"r²SCAN+rVV10": 0.0}}, {"quantity": "desorption energy of what leaves", "definition": "The energy of the products apart less that of the path's end. It includes the surface's relaxation afterwards, and no barrier to it was searched for.", "eV": {"r²SCAN+rVV10": 0.16, "CCSD(T) on a cluster": 0.15, "HSE06-D3(BJ)": 0.18, "rev-vdW-DF2": 0.16, "RPBE": -0.38, "ωB97M-V on a cluster": 0.18}, "agreement": "The slab's 3 methods with dispersion agree on the sign, and span 0.02 eV, or 12% of r²SCAN+rVV10's value. RPBE, without dispersion, has the opposite sign to r²SCAN+rVV10.", "zero_point_term_to_add_eV": {"r²SCAN+rVV10": -0.03}}], "rate_constants": {"about": "log₁₀ of rates in s⁻¹ over one saddle at one site, by harmonic transition-state theory. Each takes its method's energies, and r²SCAN+rVV10's quantum vibrations of the atoms that the zero-point terms cover, with those under 50 cm⁻¹ raised to that. The spread is that of the methods with dispersion. It isn't the whole error, since tunnelling, other paths, anharmonic motion and the other atoms' entropy are left out. None is given where a barrier is too low for the theory, or from a molecule that the method binds by under 3kT. They haven't been checked against measurements, and aren't rates of growth or etching.", "tables": [{"of": "From the gas over the saddle. It's for a free site and an ideal gas at 1 Torr, and holds while adsorbed molecules mostly desorb again. None is given where they would mostly fill the site.", "rates": [{"celsius": 100, "log10_per_second": {"r²SCAN+rVV10": -19.2, "CCSD(T) on a cluster": -24.3, "HSE06-D3(BJ)": -19.0, "rev-vdW-DF2": -15.9, "RPBE": -27.6, "ωB97M-V on a cluster": -25.1}, "spread_in_decades": 9.2}, {"celsius": 200, "log10_per_second": {"r²SCAN+rVV10": -14.7, "CCSD(T) on a cluster": -18.7, "HSE06-D3(BJ)": -14.6, "rev-vdW-DF2": -12.1, "RPBE": -21.4, "ωB97M-V on a cluster": -19.4}, "spread_in_decades": 7.3}, {"celsius": 300, "log10_per_second": {"r²SCAN+rVV10": -11.8, "CCSD(T) on a cluster": -15.1, "HSE06-D3(BJ)": -11.7, "rev-vdW-DF2": -9.6, "RPBE": -17.3, "ωB97M-V on a cluster": -15.7}, "spread_in_decades": 6.1}, {"celsius": 400, "log10_per_second": {"r²SCAN+rVV10": -9.7, "CCSD(T) on a cluster": -12.5, "HSE06-D3(BJ)": -9.6, "rev-vdW-DF2": -7.9, "RPBE": -14.4, "ωB97M-V on a cluster": -13.0}, "spread_in_decades": 5.1}]}, {"of": "From the path's start over the saddle. The molecule can desorb instead, so this doesn't rank gases by how readily they react.", "rates": [{"celsius": 100, "log10_per_second": {"r²SCAN+rVV10": -11.7, "CCSD(T) on a cluster": -17.6, "HSE06-D3(BJ)": -13.0, "rev-vdW-DF2": -8.4, "RPBE": null, "ωB97M-V on a cluster": -18.6}, "spread_in_decades": 10.2}, {"celsius": 200, "log10_per_second": {"r²SCAN+rVV10": -6.5, "CCSD(T) on a cluster": -11.2, "HSE06-D3(BJ)": -7.5, "rev-vdW-DF2": -3.9, "RPBE": null, "ωB97M-V on a cluster": -12.0}, "spread_in_decades": 8.1}, {"celsius": 300, "log10_per_second": {"r²SCAN+rVV10": -3.1, "CCSD(T) on a cluster": -7.0, "HSE06-D3(BJ)": -4.0, "rev-vdW-DF2": -1.0, "RPBE": null, "ωB97M-V on a cluster": -7.6}, "spread_in_decades": 6.6}, {"celsius": 400, "log10_per_second": {"r²SCAN+rVV10": -0.7, "CCSD(T) on a cluster": -4.0, "HSE06-D3(BJ)": -1.5, "rev-vdW-DF2": 1.1, "RPBE": null, "ωB97M-V on a cluster": -4.6}, "spread_in_decades": 5.7}]}, {"of": "Backwards from the path's end over the saddle. The molecule can desorb instead, so this doesn't rank gases by how readily they react.", "rates": [{"celsius": 100, "log10_per_second": {"r²SCAN+rVV10": -12.0, "CCSD(T) on a cluster": -19.4, "HSE06-D3(BJ)": -14.9, "rev-vdW-DF2": -8.9, "RPBE": null, "ωB97M-V on a cluster": -19.7}, "spread_in_decades": 10.8}, {"celsius": 200, "log10_per_second": {"r²SCAN+rVV10": -6.9, "CCSD(T) on a cluster": null, "HSE06-D3(BJ)": -9.2, "rev-vdW-DF2": -4.5, "RPBE": null, "ωB97M-V on a cluster": -13.0}}]}]}, "notes": ["A separate search over sites and conformers found no product of this equation alone that lies more than 0.05 eV below this path's.", "HSE06-D3(BJ)'s exact exchange is on VASP's coarser grid (PRECFOCK = Fast). "], "states": {"about": "All of these are r²SCAN+rVV10's, unless a key names another method. An atom's number is its place in the cell, and a bonded neighbour is any atom within about 1.3 times the sum of the covalent radii, which at a saddle can be a mere contact. Energies count from the surface before the step, with any arriving gas far away. An imaginary wavenumber is from DFT's curvature along a direction that the optimiser's model gave, so its size is roughly a lower limit. Stiff vibrations are the harmonic ones above 1300 cm⁻¹, of the atoms around the reacting bonds alone. A slab's gap and edges are those of the whole thin slab at its k-points, surface states and underside included, so they aren't the material's own. Those points omit Γ, so they can overstate even the slab's gap, and serve only to compare states. Where a molecule has no bound empty level, its LUMO is a state of its box. The dipole is the whole cell's, and is positive where its positive end is on top. Bader's charges are left out where their basins were doubtful, and on a slab with covalent bonds between like atoms, where their signs can mislead. Hirshfeld's are on another scale, and are usually several times smaller. ", "in_order": [{"state": "the surface before the step", "is": "a minimum", "lengths_Å": {"Si55–H79": 1.49}, "stiff_vibrations_per_cm": [2153, 2159], "bonded_neighbours_Å": {"Si55": "H79 1.49, Si47 2.35, Si42 2.36, Si54 2.41", "H79": "Si55 1.49"}, "hirshfeld_charges_e": {"Si55": 0.07, "H79": -0.07}, "gap_eV": {"r²SCAN+rVV10": 1.69, "HSE06-D3(BJ)": 2.12}, "band_edges_from_the_vacuum_eV": {"r²SCAN+rVV10": {"highest_filled": -5.25, "lowest_empty": -3.56}, "HSE06-D3(BJ)": {"highest_filled": -5.5, "lowest_empty": -3.38}}, "dipole_e_Å": 0.04}, {"state": "the arriving gas", "is": "a molecule of PCl₃", "lengths_Å": {"P81–Cl83": 2.05}, "bonded_neighbours_Å": {"P81": "Cl83 2.05, Cl82 2.05, Cl84 2.05", "Cl83": "P81 2.05"}, "hirshfeld_charges_e": {"P81": 0.24, "Cl83": -0.08}, "homo_lumo_gap_eV": {"r²SCAN+rVV10": 5.23, "HSE06-D3(BJ)": 6.04}}, {"state": "the path's start", "is": "a minimum", "energy_eV": -0.33, "lengths_Å": {"H79–Cl83": 3.04, "P81–Si55": 3.66, "Si55–H79": 1.49, "P81–Cl83": 2.06}, "stiff_vibrations_per_cm": [2156, 2162], "bonded_neighbours_Å": {"Si55": "H79 1.49, Si42 2.35, Si47 2.36, Si54 2.41", "H79": "Si55 1.49", "P81": "Cl82 2.05, Cl84 2.05, Cl83 2.06", "Cl83": "P81 2.06"}, "hirshfeld_charges_e": {"Si55": 0.06, "H79": -0.08, "P81": 0.27, "Cl83": -0.06}, "gap_eV": {"r²SCAN+rVV10": 1.69, "HSE06-D3(BJ)": 2.12}, "dipole_e_Å": -0.07}, {"state": "the saddle", "is": "a saddle", "energy_eV": 1.54, "lengths_Å": {"H79–Cl83": 2.01, "P81–Si55": 2.58, "Si55–H79": 1.58, "P81–Cl83": 2.51}, "angles_deg": {"Si55–H79–Cl83": 156, "P81–Cl83–H79": 53, "H79–Si55–P81": 53, "Cl83–P81–Si55": 87}, "stiff_vibrations_per_cm": [1376, 2196], "bonded_neighbours_Å": {"Si55": "H79 1.58, Si47 2.35, Si42 2.41, Si54 2.42, P81 2.58", "H79": "Si55 1.58", "P81": "Cl82 2.05, Cl84 2.15, Cl83 2.51, Si55 2.58", "Cl83": "P81 2.51"}, "hirshfeld_charges_e": {"Si55": 0.03, "H79": -0.04, "P81": 0.27, "Cl83": -0.22}, "gap_eV": {"r²SCAN+rVV10": 1.16, "HSE06-D3(BJ)": 1.58}, "dipole_e_Å": -0.42}, {"state": "the path's end", "is": "a minimum", "energy_eV": -0.3, "lengths_Å": {"H79–Cl83": 1.29, "P81–Si55": 2.32, "Si55–H79": 4.02, "P81–Cl83": 3.23}, "stiff_vibrations_per_cm": [2184, 2803], "bonded_neighbours_Å": {"Si55": "P81 2.32, Si47 2.37, Si42 2.37, Si54 2.40", "H79": "Cl83 1.29", "P81": "Cl84 2.08, Cl82 2.09, Si55 2.32", "Cl83": "H79 1.29"}, "hirshfeld_charges_e": {"Si55": 0.02, "H79": 0.09, "P81": 0.13, "Cl83": -0.02}, "gap_eV": {"r²SCAN+rVV10": 1.69, "HSE06-D3(BJ)": 2.12}, "dipole_e_Å": -0.13}, {"state": "the surface after the step", "is": "a minimum", "lengths_Å": {"P81–Si55": 2.3}, "stiff_vibrations_per_cm": [2178], "bonded_neighbours_Å": {"Si55": "P81 2.30, Si42 2.36, Si47 2.36, Si54 2.40", "P81": "Cl82 2.07, Cl84 2.08, Si55 2.30"}, "hirshfeld_charges_e": {"Si55": 0.02, "P81": 0.13}, "gap_eV": {"r²SCAN+rVV10": 1.69, "HSE06-D3(BJ)": 2.12}, "band_edges_from_the_vacuum_eV": {"r²SCAN+rVV10": {"highest_filled": -5.54, "lowest_empty": -3.85}, "HSE06-D3(BJ)": {"highest_filled": -5.81, "lowest_empty": -3.69}}, "dipole_e_Å": -0.14}, {"state": "the leaving gas", "is": "a molecule of HCl", "lengths_Å": {"H79–Cl83": 1.28}, "stiff_vibrations_per_cm": [2973], "bonded_neighbours_Å": {"H79": "Cl83 1.28", "Cl83": "H79 1.28"}, "hirshfeld_charges_e": {"H79": 0.11, "Cl83": -0.11}, "homo_lumo_gap_eV": {"r²SCAN+rVV10": 7.8, "HSE06-D3(BJ)": 8.3}}]}, "structures": {"about": "Positions in Å of the reacting groups and the atoms that hold them, with the vacuum along +z. The slab is periodic in its plane, so two bonded atoms may be printed a cell apart. The minima and saddles are r²SCAN+rVV10's.", "the path's start": "Si42 6.87 9.42 13.70; Si47 9.59 12.16 13.74; Si54 10.36 8.66 14.94; Si55 8.65 10.35 14.92; H79 8.22 10.69 16.31; P81 10.40 11.32 17.99; Cl82 9.73 9.74 19.11; Cl83 8.98 12.74 18.43; Cl84 11.96 11.99 19.16", "the saddle": "Si42 6.86 9.39 13.67; Si47 9.61 12.18 13.73; Si54 10.39 8.61 14.92; Si55 8.70 10.35 14.90; H79 7.63 10.76 15.99; P81 9.12 10.86 17.39; Cl82 8.38 9.09 18.12; Cl83 6.83 11.88 17.45; Cl84 11.12 10.56 18.14", "the path's end": "Si42 6.87 9.44 13.78; Si47 9.59 12.16 13.73; Si54 10.42 8.60 14.91; Si55 8.73 10.32 14.95; H79 5.35 9.63 17.00; P81 8.47 10.85 17.19; Cl82 8.03 8.92 17.85; Cl83 5.25 10.91 16.97; Cl84 10.49 10.93 17.66"}, "notes_on_the_results": {"doubts": ["Another proposed path, which might be lower, came to nothing in DFT. It reacted in another way first."]}, "run_times": ["search for the step's paths with the learned potential PET-MAD and D3(BJ) (84 atoms): 3,837 s on 16 vCPUs (AMD EPYC).", "first guesses at the step's saddles with the learned potential PET-MAD and D3(BJ) (84 atoms): 303 s on 16 vCPUs (AMD EPYC).", "searches for saddles and their ends with a learned potential, and not DFT, 3 runs (84 atoms): 11 to 593 s each on one shared H100.", "relaxations with a learned potential, and not DFT, 2 runs (82 to 84 atoms): 14 to 35 s each on one shared H100.", "checks of the proposed structures with the learned potential PET-MAD and D3(BJ), 2 runs (84 atoms): 24 to 74 s each on 8 vCPUs (Intel Xeon).", "search for the lowest product with the learned potential PET-MAD and D3(BJ) (84 atoms): 147 s on 16 vCPUs (Intel Xeon).", "single points of a molecule or a capped cluster in HSE06-D3(BJ), ωB97M-V, r²SCAN+rVV10, in a triple-zeta basis, in PySCF, 7 runs (2 to 18 atoms): 11 to 176 s each on 8 vCPUs (AMD EPYC).", "CCSD(T) of a molecule or a capped cluster in a triple-zeta basis, with MP2 in a quadruple-zeta one, in PySCF, 3 runs (2 to 14 atoms): 8 to 60 s each on 8 vCPUs (AMD EPYC).", "CCSD(T) of a molecule or a capped cluster in a triple-zeta basis, with MP2 in a quadruple-zeta one, in PySCF, 4 runs (16 to 18 atoms): 440 to 647 s each on 16 vCPUs (AMD EPYC, Intel Xeon)."]}